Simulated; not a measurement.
{"formula": "Cu(BF4)2", "space_group": "C2/m", "property": "magnetic ground state among collinear orders", "method": {"name": "r²SCAN+rVV10", "program": "dft", "known_error": "On insulators without a U in our tests, it told rightly whether a magnet has a net moment or is an antiferromagnet in 124 of 135, missed measured ordered moments by 0.4 μB on average, and gave an order to 9 of 22 that really have none."}, "notes": ["The moments are spins alone, and a site's is that within a sphere whose radius is about 0.4 of its atom's shortest bond.", "A label such as F1 counts that element's sites, in the structure's order.", "Without a U, the gap in r²SCAN+rVV10 of a compound with moments on an open d shell can be several times too narrow."], "caution": "Some of these results are doubtful; see the notes after them.", "structure": {"cell": {"a": 9.411, "b": 5.893, "c": 4.588, "beta": 103.92}, "sites": [["Cu", "2a", 0, 0, 0], ["B", "4i", 0.1964, 0, 0.6625], ["F", "4i", 0.1615, 0, 0.3334], ["F", "4i", 0.3427, 0, 0.7598], ["F", "8j", 0.1263, 0.1887, 0.7555]], "relaxed_in": "r²SCAN+rVV10", "starting_structure": "a calculated one from the Alexandria database"}, "values": {"magnetic_order": "antiferromagnetic", "kind_of_order_is_decided_in_this_method": true, "net_moment_μB_per_formula_unit": 0.0, "site_moments_μB": {"Cu": [0.8, -0.8], "F1": [0.04, -0.04]}, "list_of_orders": [{"order": "the ground state's order (spins opposed in all of the Cu–Cu pairs at 4.59 Å and half at 5.55 Å)", "energy_meV_per_magnetic_atom": -0.7}, {"order": "spins opposed in all of the Cu–Cu pairs at 4.59 Å and none at 5.55 Å", "energy_meV_per_magnetic_atom": -0.7}, {"order": "spins opposed in all of the Cu–Cu pairs at 4.59 Å and all at 5.55 Å", "energy_meV_per_magnetic_atom": -0.7}, {"order": "spins opposed in none of the Cu–Cu pairs at 4.59 Å and half at 5.55 Å", "energy_meV_per_magnetic_atom": 0.0}, {"order": "parallel spins", "energy_meV_per_magnetic_atom": 0}]}, "ground_state": {"method": "r²SCAN+rVV10", "program": "dft", "energy_above_hull_meV_per_atom": 38}, "notes_on_the_results": {"notes": ["By their coarse meshes of k-points, the list's energies can be several meV off.", "The lowest orders that were compared lie within 1 meV per magnetic atom of each other, so in this method the crystal would order only below about 10 K, if at all, unless other pairs of spins couple more strongly.", "Spins are opposed in all of the Cu–Cu pairs at 4.59 Å and in half at 5.55 Å. The spins form alternating (1 1 −1) layers, 3.5 Å apart.", "This is the lowest state found from seven collinear starts. The list's distances and energies, per Cu, are from rougher runs with fewer k-points, on the structure relaxed from parallel spins. With the full k-points, and relaxed only where that promised a gain, this state lies 0.7 meV per Cu below parallel spins. The list leaves out further states, from 0.0 up."]}}